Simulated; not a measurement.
{"formula": "CsLiRhF6", "space_group": "P312", "property": "relaxed structure and formation energy", "method": {"name": "r²SCAN", "program": "dft", "known_error": "On oxides and halides in our tests, it missed measured formation enthalpies by 0.07 eV per atom and volumes by 1% on average. Its competing phases and elements may have used any of our builds. Put on one zero, their energies agreed within 0.13 meV per atom in nine of ten, but about one magnetic run in fifty ended in another state."}, "notes": ["A learned potential took the relaxation's first steps, and DFT finished it. No distortion of lower symmetry was looked for, except any that an order of spins or orbitals brings, so the crystal may be unstable against one.", "The hull is built from a list of measured and predicted phases of these elements, in the same method. Most of those were relaxed by a learned potential and then loosely by DFT, which in a few left the potential's cell as it was.", "In our tests the cohesive energies of 22 transition metals missed by 0.4 eV per atom on average, and a compound carries its elements' errors in proportion.", "The formation energy is relative to bcc Cs, bcc Li, fcc Rh and F₂ molecules.", "Our list of phases has no other structure of this formula, so none was compared.", "The calculation leaves out spin–orbit coupling, which is strong on Rh, and can change or remove the moments, and with them the order and any gap.", "r²SCAN can choose the wrong magnetic order, or give one to a crystal that really has none."], "caution": "Some of these results are doubtful; see the notes after them.", "structure": {"cell": {"a": 5.243, "c": 6.625}, "sites": [["Cs", "1a", 0, 0, 0], ["Li", "1d", "1/3", "2/3", 0.5], ["Rh", "1f", "2/3", "1/3", 0.5], ["F", "6l", 0.3777, 0.0184, 0.6633]], "relaxed_in": "r²SCAN", "before_relaxation": {"source": "a calculated one from the Alexandria database", "space_group": "P312", "cell": {"a": 5.378, "c": 6.605}, "sites": [["Cs", "1a", 0, 0, 0], ["Li", "1d", "1/3", "2/3", 0.5], ["Rh", "1f", "2/3", "1/3", 0.5], ["F", "6l", 0.3801, 0.02, 0.6664]]}}, "values": {"formation_energy_eV_per_atom": -2.418, "energy_above_hull_meV_per_atom": 31, "cohesive_energy_eV_per_atom": 3.86, "band_gap_eV": 0.53, "gap_is_direct": true, "least_direct_gap_eV": 0.53, "density_g_per_cm3": 3.76, "volume_Å3_per_atom": 17.52, "magnetic_order": "ferromagnetic", "kind_of_order_is_decided_in_this_method": false, "net_moment_μB_per_formula_unit": 1.0, "dimensions_of_bonding": 3, "is_polar": false, "nearest_neighbours_Å": {"Rh–F": 1.92, "Li–F": 2.05, "Cs–F": 2.95}, "neighbours": {"Cs": "6 F at 2.95 Å", "Li": "6 F at 2.05 Å [LiF₆ octahedron, angles 78 to 95°]", "Rh": "6 F at 1.92 Å [RhF₆ octahedron, angles 84 to 94°]", "F": "1 Rh at 1.92 Å, 1 Li at 2.05 Å and 1 Cs at 2.95 Å"}, "shortest_distances_of_other_pairs_Å": {"Li–Rh": 3.03}, "lowest_mixture_of_other_formulas": [{"formula": "Cs2RhF6", "space_group": "P-3m1", "share_of_atoms": 0.5, "formation_energy_eV_per_atom": -2.474, "structure_is_from": "the Materials Project"}, {"formula": "Li2RhF6", "space_group": "P4_2/mnm", "share_of_atoms": 0.5, "formation_energy_eV_per_atom": -2.425, "structure_is_from": "the Materials Project"}], "energy_above_that_mixture_meV_per_atom": 31}, "notes_on_the_results": {"notes": ["Another state ties with parallel spins, which are shown by convention.", "The lowest orders that were compared lie within 1 meV per magnetic atom of each other, so in this method the crystal would order only below about 10 K, if at all, unless other pairs of spins couple more strongly.", "Through its 6 F, Li shares edges with 3 Rh. Through its 6 F, Rh shares edges with 3 Li. That count leaves out Cs.", "The magnetic order is undecided, since the lowest states are too close to rank with confidence.", "A distortion to a lower symmetry strains the crystal by up to 1.8% and shifts atoms by up to 0.06 Å, which is averaged out in the structure that is given. Before that averaging, Rh has 6 F (2 at 1.90, 2 at 1.91 and 2 at 1.95 Å).", "The band gap is direct, at M. Both edges of the gap belong to the minority spin.", "Without a U, the gap in r²SCAN of a compound with moments on an open d shell can be several times too narrow."]}, "run_times": {"relaxation_and_ground_state": ["The learned potential PET-MAD, first guess at the structure, which DFT may not use (9 atoms): 12 s on 4 vCPUs (Intel Xeon).", "r²SCAN single point, 7 runs (spin-polarised): from 20 s (9 atoms, 81 k-points, light settings) to 45 s (9 atoms, 192 k-points, light settings) on 4 vCPUs (Intel Xeon), summing to 3.7 min.", "r²SCAN single point (9 atoms, 648 k-points, spin-polarised): 11 s on 16 vCPUs (AMD EPYC).", "r²SCAN relaxation (9 atoms, 294 k-points, spin-polarised, 5 steps): 22 s on 16 vCPUs (AMD EPYC).", "r²SCAN single point, 10 runs (light settings): from 11 s (9 atoms, 150 k-points) to 38 s (18 atoms, 45 k-points, spin-polarised) on 4 vCPUs (Intel Xeon), summing to 3.9 min.", "r²SCAN single point, 8 runs (spin-polarised): from 7 s (18 atoms, 90 k-points, light settings) to 31 s (18 atoms, 120 k-points) on 16 vCPUs, summing to 2.0 min.", "r²SCAN relaxation, 2 runs (spin-polarised): 19 s (18 atoms, 72 k-points, 9 steps) and 62 s (9 atoms, 144 k-points, 11 steps) on 16 vCPUs.", "r²SCAN single point with band energies, 2 runs (9 atoms, 240 k-points, spin-polarised): 8 s (bands at 5 k-points) and 39 s (bands at 217 k-points) on 16 vCPUs.", "Together these used 1.8 vCPU-hours."]}}